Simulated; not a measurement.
{"property": "core-level binding energies and their shifts (XPS)", "surface": "bare Al(111)", "species": "Sn(NMe2)4 (tetrakis(dimethylamido)tin), adsorbed whole. 2 of its N are each bonded to 1 Al of the surface; its Sn is bonded to 1 Al of the surface.", "structure_from": "r²SCAN+rVV10 in our DFT code relaxed it, after a search with a learned potential. It's the lowest structure found in which the adsorbate stays whole, but the search also met a lower product of a reaction. In that functional it lies at -2.83 eV from the clean slab and the free adsorbate.", "series": ["Core levels after adsorption of the compounds M(NMe2)4 on bare Al(111), changing the central atom M", "Core levels after adsorption of Sn(NMe2)4 on the close-packed faces of bare metals, changing the metal"], "slab": "The slab was cut from the bulk crystal, with 4 atomic layers. The lowest 2 are held at the bulk's places. Here its cell has 64 Al, Sn, 8 C, 4 N and 24 H in all, on 1.10 nm², which makes 0.91 of the added species per nm².", "definition": "A binding energy is the energy that takes one electron out of that atom's core shell, with the other electrons relaxed and the nuclei held, as in the main line of an X-ray photoelectron spectrum (XPS). It counts from the Fermi level. For a shift from a gas, the clean face's work function is added. A shift is this line less the other, so that a positive one is a higher binding energy. Its initial-state part is the change in the depth of the shell's Kohn–Sham level without a hole, and its final-state part is the rest, which is negative where the hole is better screened. Satellites, multiplets and vibrations are left out.", "method": "Plane-wave PAW DFT in VASP 6.6.1, in r²SCAN, RPBE and PBEsol, all on that one structure, with a cutoff of 450 eV, real-space projectors, Gaussian smearing of 0.15 eV, a Γ-centred 3×3 mesh, and the Coulomb kernel cut off across the vacuum. The PAW files are Al_GW, Sn_d, C, N_GW and H. Each energy is the difference of two self-consistent total energies, with and without the hole (ΔSCF). The hole is spherical and has no spin, and the rest of the core is frozen. The runs have no spin. The electron goes to the Fermi level. Our own classical correction, for a charge and its mirror image with the calculated dipole, takes out the repulsion of the hole's periodic images. Charges are Bader's, from critic2, and count the hole's own. They're only a rough guide to a shift, since a hole makes its atom's basin swell, and the border between two atoms of one element moves easily. So a species' gain of Bader electrons overstates what the hole draws from the slab, most of all where its atom is bonded to the surface. A bond here is a distance within about 0.4 Å of the sum of two covalent radii.", "scale": "The calculation gives only differences, so each functional is made to match one measured line of each element, which no shift depends on: Sn 3d5/2 at 484.9 eV from the Fermi level in white tin (as given by the X-Ray Data Booklet); N 1s at 405.52 eV in NH3 gas (as given by Jana and Herbert, 2023); C 1s at 290.84 eV in CH4 gas (as given by Wang and Chong, 2025); Al 2p3/2 at 72.7 eV from the Fermi level in aluminium (as given by Preobrajenski et al., 2021).", "known_errors": "Our lab check was on faces of metals, clean and with atoms or small molecules. r²SCAN missed 19 measured shifts of the substrate's own top atoms by 0.07 eV on average, or 20% of their mean size (RPBE by 0.06 eV and PBEsol by 0.06 eV), and by 0.1 at most, and had the right sign in 15 of the 15 of 0.2 eV or more. It missed 34 binding energies by 0.20 eV on average, or 0.05% (RPBE by 0.26 eV and PBEsol by 0.27 eV), and by 0.7 at most. In a change of those from one species or surface to another it missed by 0.29 eV, or 23% of the changes' mean size. That met our own marks. It had no case like this one, with such a species on this sort of substrate, so these values' errors may be larger. The scale of Sn is set in a metallic crystal, and carries over to other materials less well. On such scales r²SCAN's binding energies of gases were off from measurements by -0.1 to +0.1 eV for Sn, -1.2 to -0.3 eV for Ti, -1.1 to -0.3 eV for Cr, +0.3 to +0.4 eV for Fe and +0.2 to +0.9 eV for Co (at most 0.3%), and no other element was tested. A distance between such a line and another element's has that error too, and shifts between like compounds should be surer. On the molecules by which we chose the PAW files, r²SCAN's shifts differed on average from those of all-electron PySCF, whose whole core relaxes, by 0.03 eV for Sn (1%; 5 molecules; 0.17 eV in the final-state part alone), 0.04 eV for N (1%; 8 molecules; 0.02 eV in the final-state part alone), 0.05 eV for C (1%; 10 molecules; 0.03 eV in the final-state part alone) and 0.15 eV for Al (6%; 6 molecules; 0.09 eV in the final-state part alone). In tests on Al, Cu or Ru, a line moved by 0.02 eV on average and 0.07 at most with the holes twice as far apart, at the same coverage (6 holes, in PBEsol); by 0.01 eV on average and 0.02 at most with a finer k-mesh (6 holes, in PBEsol); by 0.04 eV on average and 0.14 at most with a cutoff of 600 eV and exact projectors (6 holes, in r²SCAN). At the top of a tall species the holes' distance moved one by 0.11 eV. No thicker slab of a metal was tested. No shift of a surface species from a free molecule was checked against measurements, and such a one also has the error of the face's vacuum level. The lines are for this coverage, and include the field of the species in the other cells. In three PBEsol tests outside metals, a quarter of the coverage moved a line by 0.14 to 0.37 eV, or 14 to 27% of the species' change to the vacuum level. A line also depends on its structure: bonds 0.02 Å shorter moved one molecule's Hf 4f by 0.22 eV.", "doubts_on_the_structure": ["It counts as whole, but has 2 Sn–N bonds stretched by over 18%, and so has gone part of the way to a reaction."], "substrate": {"about": "Its own lines are of a hole in a supercell of 64 atoms of the bulk crystal, at the slab's calculated lattice. The scales' crystals have lattices of their own, so even a pure metal's line can differ a little from the one that sets its scale.", "binding_energy_eV": {"Al 2p3/2": {"r²SCAN": 72.65, "RPBE": 72.64, "PBEsol": 72.64}}, "clean_face's_work_function_eV": {"r²SCAN": 4.07, "RPBE": 3.97, "PBEsol": 4.1}, "work_function_with_the_species_in_r²SCAN_eV": 3.68}, "lines": [{"line": "Sn 3d5/2", "atom": "Sn1", "which_is": "Sn in Sn(NMe2)4, bonded to 2 N, and to Al of the surface", "atoms_like_it_with_itself": 1, "bond_lengths_ang": {"N": [2.07, 2.07], "surface Al": [2.99]}, "height_over_the_clean_face's_outermost_heavy_atom_ang": 2.8, "binding_energy_eV": {"r²SCAN": 485.35, "RPBE": 485.28, "PBEsol": 485.24}, "shifts": [{"from": "free Sn(NMe2)4's Sn bonded to 4 N", "eV": {"r²SCAN": -2.06, "RPBE": -2.08, "PBEsol": -1.99}, "initial-state_part_in_r²SCAN_eV": 0.42, "final-state_part_in_r²SCAN_eV": -2.48}], "in_r²SCAN": {"bader_charge_without_and_with_the_hole_e": [1.23, 1.33], "species'_gain_of_bader_electrons_with_the_hole": 0.8, "correction_for_the_hole's_images_already_included_eV": -0.01}}, {"line": "N 1s", "atom": "N2", "which_is": "N in Sn(NMe2)4, bonded to 2 C, and to Al of the surface", "atoms_like_it_with_itself": 2, "bond_lengths_ang": {"C": [1.47, 1.47], "surface Al": [1.94]}, "height_over_the_clean_face's_outermost_heavy_atom_ang": 2.5, "binding_energy_eV": {"r²SCAN": 397.98, "RPBE": 397.99, "PBEsol": 398.16}, "shifts": [{"from": "free Sn(NMe2)4's N bonded to 2 C and Sn", "eV": {"r²SCAN": -1.33, "RPBE": -1.36, "PBEsol": -1.29}, "initial-state_part_in_r²SCAN_eV": 0.8, "final-state_part_in_r²SCAN_eV": -2.13}], "in_r²SCAN": {"bader_charge_without_and_with_the_hole_e": [-1.42, -1.3], "species'_gain_of_bader_electrons_with_the_hole": 0.54, "correction_for_the_hole's_images_already_included_eV": -0.02}}, {"line": "C 1s", "atom": "C3", "which_is": "C in Sn(NMe2)4, bonded to 3 H and N", "atoms_like_it_with_itself": 4, "bond_lengths_ang": {"H": [1.09, 1.1, 1.1], "N": [1.47]}, "height_over_the_clean_face's_outermost_heavy_atom_ang": 3.2, "binding_energy_eV": {"r²SCAN": 285.38, "RPBE": 285.36, "PBEsol": 285.35}, "shifts": [{"from": "free Sn(NMe2)4's C bonded to 3 H and N", "eV": {"r²SCAN": -1.52, "RPBE": -1.56, "PBEsol": -1.49}, "initial-state_part_in_r²SCAN_eV": 0.51, "final-state_part_in_r²SCAN_eV": -2.03}], "in_r²SCAN": {"bader_charge_without_and_with_the_hole_e": [0.3, -0.8], "species'_gain_of_bader_electrons_with_the_hole": 0.51, "correction_for_the_hole's_images_already_included_eV": -0.04}}, {"line": "N 1s", "atom": "N4", "which_is": "N in Sn(NMe2)4, bonded to 2 C and Sn", "atoms_like_it_with_itself": 2, "bond_lengths_ang": {"C": [1.44, 1.45], "Sn": [2.07]}, "height_over_the_clean_face's_outermost_heavy_atom_ang": 4.2, "doubt": "The hole draws much of an electron from the slab, although it lies over 4 Å above the surface. That state may be weak in a spectrum, whose main line would then lie higher.", "binding_energy_eV": {"r²SCAN": 397.64, "RPBE": 397.64, "PBEsol": 397.83}, "shifts": [{"from": "free Sn(NMe2)4's N bonded to 2 C and Sn", "eV": {"r²SCAN": -1.67, "RPBE": -1.71, "PBEsol": -1.62}, "initial-state_part_in_r²SCAN_eV": 0.16, "final-state_part_in_r²SCAN_eV": -1.83}], "in_r²SCAN": {"bader_charge_without_and_with_the_hole_e": [-1.28, -1.19], "species'_gain_of_bader_electrons_with_the_hole": 0.62, "correction_for_the_hole's_images_already_included_eV": -0.09}}, {"line": "C 1s", "atom": "C5", "which_is": "C in Sn(NMe2)4, bonded to 3 H and N", "atoms_like_it_with_itself": 4, "bond_lengths_ang": {"H": [1.09, 1.1, 1.1], "N": [1.45]}, "height_over_the_clean_face's_outermost_heavy_atom_ang": 5.4, "doubt": "With a hole in every cell the work function is under 2 eV, so the species probably draws too many electrons. In one such test, putting the holes twice as far apart cut those by 30%, and the line by 0.11 eV. The hole draws much of an electron from the slab, although it lies over 4 Å above the surface. That state may be weak in a spectrum, whose main line would then lie higher.", "binding_energy_eV": {"r²SCAN": 285.71, "RPBE": 285.73, "PBEsol": 285.71}, "shifts": [{"from": "free Sn(NMe2)4's C bonded to 3 H and N", "eV": {"r²SCAN": -1.19, "RPBE": -1.19, "PBEsol": -1.13}, "initial-state_part_in_r²SCAN_eV": 0.28, "final-state_part_in_r²SCAN_eV": -1.47}], "in_r²SCAN": {"bader_charge_without_and_with_the_hole_e": [0.38, -0.74], "species'_gain_of_bader_electrons_with_the_hole": 0.58, "correction_for_the_hole's_images_already_included_eV": -0.23}}, {"line": "Al 2p3/2", "atom": "Al6", "which_is": "surface Al bonded to 9 Al, and to Sn of the species", "atoms_like_it_with_itself": 1, "bond_lengths_ang": {"Al": "2.81 to 2.93", "species Sn": [2.99]}, "height_over_the_clean_face's_outermost_heavy_atom_ang": 0.1, "binding_energy_eV": {"r²SCAN": 72.56, "RPBE": 72.61, "PBEsol": 72.64}, "shifts": [{"from": "the substrate's own line", "eV": {"r²SCAN": -0.09, "RPBE": -0.03, "PBEsol": 0.0}, "initial-state_part_in_r²SCAN_eV": -0.01, "final-state_part_in_r²SCAN_eV": -0.08}], "in_r²SCAN": {"bader_charge_without_and_with_the_hole_e": [0.05, -1.28], "correction_for_the_hole's_images_already_included_eV": 0.0}}, {"line": "Al 2p3/2", "atom": "Al7", "which_is": "surface Al bonded to 6 Al, and to N of the species", "atoms_like_it_with_itself": 2, "bond_lengths_ang": {"Al": [2.83, 2.83, 2.87, 2.88, 2.92, 2.93], "species N": [1.94]}, "height_over_the_clean_face's_outermost_heavy_atom_ang": 0.6, "binding_energy_eV": {"r²SCAN": 72.79, "RPBE": 72.83, "PBEsol": 72.81}, "shifts": [{"from": "the substrate's own line", "eV": {"r²SCAN": 0.14, "RPBE": 0.18, "PBEsol": 0.17}, "initial-state_part_in_r²SCAN_eV": 0.08, "final-state_part_in_r²SCAN_eV": 0.06}], "in_r²SCAN": {"bader_charge_without_and_with_the_hole_e": [0.84, -0.33], "correction_for_the_hole's_images_already_included_eV": 0.0}}], "agreement_of_the_functionals": {"shifts_whose_sign_they_agree_on": 6, "shifts_whose_sign_they_disagree_on": 0, "other_shifts_within_0.1_eV_of_zero_in_one_or_more": 1, "their_mean_span": "0.07 eV, or 6% of the shifts' mean size"}, "clean_face's_top_atoms'_binding_energies_in_r²SCAN_eV": ["Al bonded to 9 Al, 0.0 Å deep: 72.58", "Al bonded to 12 Al, 2.3 Å deep: 72.63"], "structure": {"about": "In Å, with z along the outward normal. The atoms with lines are numbered, and the rest of the species and the slab's nearest atoms follow.", "cell_ang": [[11.281, 0.0, 0.0], [-5.641, 9.77, 0.0], [0.0, 0.0, 24.0]], "atoms": ["Sn1 0.00 0.00 0.00", "N2 0.05 -2.52 -0.28", "C3 1.09 3.18 0.40", "N4 -1.51 -0.11 1.41", "C5 1.54 -0.62 2.61", "Al6 -1.39 0.02 -2.65", "Al7 0.03 -2.51 -2.22", "N -0.02 2.51 -0.28", "C -1.27 2.98 0.33", "H 1.14 2.88 1.45", "H 0.98 4.28 0.36", "H 2.05 2.93 -0.07", "H -2.11 2.37 -0.01", "H -1.47 4.03 0.08", "H -1.21 2.90 1.42", "C -1.07 -3.18 0.40", "C 1.30 -2.99 0.34", "H -2.02 -2.91 -0.07", "H -1.11 -2.87 1.45", "H -0.97 -4.27 0.36", "H 1.50 -4.05 0.09", "H 2.15 -2.40 0.01", "H 1.23 -2.92 1.43", "C -1.46 0.61 2.66", "C -2.87 -0.41 1.03", "H -1.68 -0.05 3.51", "H -0.47 1.04 2.83", "H -2.20 1.43 2.70", "H -3.34 -1.10 1.75", "H -2.91 -0.89 0.05", "H -3.51 0.49 0.98", "C 2.89 0.43 0.95", "N 1.55 0.10 1.36", "H 2.91 0.91 -0.02", "H 3.55 -0.46 0.88", "H 3.37 1.12 1.67", "H 0.56 -1.05 2.81", "H 1.79 0.05 3.46", "H 2.28 -1.43 2.63", "Al 0.02 2.51 -2.22", "Al -2.79 2.45 -2.81", "Al -2.79 -2.42 -2.79", "Al 0.03 0.85 -4.93", "Al 1.44 -4.88 -2.82", "Al -4.22 0.02 -2.77", "Al -1.39 -4.89 -2.81", "Al 1.44 0.00 -2.67", "Al -1.34 -1.60 -5.03", "Al 2.84 -2.43 -2.81", "Al -2.80 -7.32 -2.79", "Al -2.78 0.82 -5.07", "Al 4.27 -4.86 -2.82", "Al -7.01 0.00 -2.77", "Al 0.04 -4.02 -5.06", "Al 7.07 -4.86 -2.81", "Al 1.41 -1.60 -5.06"]}, "run_times": ["the ground state of a slab in VASP, in PBEsol and then RPBE and then r²SCAN (101 atoms): 719 s on 16 vCPUs (AMD EPYC).", "a core hole of a slab in VASP, in PBEsol and then RPBE and then r²SCAN, 7 runs (101 atoms): 659 to 1,631 s each on 16 vCPUs (AMD EPYC, Intel Xeon)."]}